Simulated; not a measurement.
{"formula": "MgTiNb", "space_group": "P4/nmm", "property": "optical response and colour of a metal", "method": {"name": "r²SCAN", "program": "dft", "known_error": "In our tests on 21 metals, its reflectance near 633 nm missed the measured one by 4 percentage points in the median, but by 19 to 28 in copper, TiN and AuAl₂, and in an earlier test by 38 in VN."}, "notes": ["The spectrum is that of independent particles, without local fields or spin–orbit coupling. The free electrons' damping isn't calculated, but taken as 0.1 eV. The transitions between bands are smeared by 0.1 eV, and their lifetimes, which would smooth peaks and dips, are left out.", "A reflectance is a flat surface's at normal incidence, and the colour is that of its mirror reflection in daylight. They and ε are means over polarisations. The film is free-standing and has that mean ε, and the sunlight is AM1.5G. The sphere is far smaller than the wavelength, and a value for a range is a mean over photon energy. The dip is the lowest clear local minimum from 390 to 750 nm, and its place is only rough.", "The lowest plasmon is taken as the first energy at which ε₁ rises through zero with an ε₂ under 2, or under 5 if that zero is sharp. The strongest peak of energy loss can lie far higher. Over 8 eV ε₁ often grazes zero, so the plasmon can be many eV wide, and another zero could have counted. Its energy hasn't been tested against measurement."], "structure": {"origin_choice": 2, "cell": {"a": 3.307, "c": 10.558}, "sites": [["Mg", "2c", 0.25, 0.25, 0.0944], ["Ti", "2c", 0.25, 0.25, 0.7192], ["Nb", "2c", 0.25, 0.25, 0.4248]], "relaxed_in": "r²SCAN", "starting_structure": "a calculated one from the Alexandria database"}, "values": {"unscreened_plasma_energy_of_free_electrons_eV": 3.74, "least_unscreened_plasma_energy_over_polarisations_eV": 3.27, "polarisation_of_plasmon_and_onset": "across c", "lowest_plasmon_eV": 11.84, "interband_onset_eV": null, "reflectance_percent": {"450 nm": 56, "550 nm": 55, "633 nm": 69, "650 nm": 69}, "permittivity_at_633_nm": {"ε1": -14, "ε2": 22}, "dip_in_reflectance": {"wavelength_nm": 510, "reflectance_percent": 47}, "interband_ε2": {"0.5 eV": 52, "0.75 eV": 78, "1 eV": 57, "1.25 eV": 40, "1.5 eV": 37, "2 eV": 19, "3 eV": 18, "5 eV": 9.3}, "plasmonic_quality_−ε1/ε2_at_633_nm": 0.64, "colour_CIELAB": {"L*": 80, "a*": 11, "b*": 3, "C*": 11}, "sunlight_absorbed_by_an_opaque_piece_percent": 36, "daylight_through_a_10_nm_film_percent": 27, "width_of_hyperbolic_range_eV": 0.0, "absorption_of_a_small_sphere_in_water_um2_per_um3": {"400 to 700 nm": 14, "700 to 1350 nm": 3.6}, "mean_interband_ε2_from_800_to_2500_nm": 53}, "ground_state": {"method": "r²SCAN", "program": "dft", "energy_above_hull_meV_per_atom": 53, "magnetic_order": "none"}, "notes_on_the_results": {"notes": ["The free electrons' plasma energy is 3.74 eV (3.9 across c and 3.3 along c). The plasmon is given for light polarised across c, where the crystal conducts best. That polarisation's ε₁ first rises through zero at 0.54 eV, but with an ε₂ of 63 that is too damped to count as a plasmon. The lowest zero that is sharp, or has little loss, is the plasmon at 11.84 eV.", "Up to 8 eV, the mean ε₂ of the transitions between bands has local peaks of 79 at 0.7 eV and 21 at 2.8 eV. For light polarised across c, the ε₂ of the transitions between bands is already over 1 at 0.3 eV, the lowest energy that is looked at, so no onset is given. A clear window, in which it stays under 1 just above the plasmon, is looked for only where the plasmon lies under 5 eV.", "At 633 nm, depending on the polarisation, it reflects 68% across c and 71% along c, a contrast of 3 points.", "Between 0.5 and 5 eV, a small sphere of it in water absorbs with its most prominent peak at 2.36 eV, where its cross-section for each volume is 18 μm² per μm³ and ε is −3.2 + 12i for the polarisation that absorbs most. By 5 eV that cross-section has risen further, to 55. The sphere's plasmon needs ε₁ near −3.5 and a small ε₂.", "From 1.45 eV to 1.68 eV, ε₁ is negative for one polarisation and positive for another, and that is the widest of several such stretches. But to count as hyperbolic it has to be larger in size than ε₂ in both, and no such range is 0.05 eV wide. Within that stretch it comes nearest at 1.52 eV, where ε is −7.9 + 41i across c and 1.1 + 30i along c."]}, "run_times": {"this_property": ["r²SCAN single point with independent-particle optics (6 atoms, 486 k-points, 90 bands, k·p interpolation between the k-points): 39 s on 4 vCPUs (AMD EPYC)."]}}